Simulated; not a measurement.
{"material": "AlN with Y on 25% of the cation sites, with the dopants in quasi-random arrangement 2, stress-free", "series": ["AlN with 12 Y on cation sites, in a cell of 48 formula units, stress-free: the dopants' arrangement changes", "AlN with 12 X on cation sites, in a cell of 48 formula units, with the dopants in quasi-random arrangement 2, stress-free: the element X changes", "AlN with n Y on cation sites, in a cell of 48 formula units, with the dopants in quasi-random arrangement 2, stress-free: the number n changes"], "method": "Plane-wave PAW DFT in our DFT code, with static nuclei, in a neutral periodic cell of 48 formula units, Al36Y12N48. Structures were searched with the learned potential PET-MAD, which also proposed the steps, and relaxed on r²SCAN+rVV10's forces at the k-point (¼, ¼, ¼). Values in r²SCAN, PBEsol and LDA are each relaxed again in that functional, on its own lattice, and HSE06's are single points on the r²SCAN+rVV10 structures. Energies, gaps and charges are taken on four k-points that include Γ, after a search for lower electronic states, which also tries spin in the main method, and in the others if the gap is narrow. A gap is between the last filled and the first empty level there, a defect's included. The smooth cutoff is centred at 570 eV, or 510 eV in HSE06. The cell's size and c/a are free, and it keeps its hexagonal or cubic shape. The cations are in one fixed quasi-random arrangement. Coordinations are Hoppe's effective ones, with their weighted bond lengths. The layered structure is the wurtzite's own cell, relaxed with each column's mean buckling held at zero, so it needn't be a minimum. Rock salt and zinc blende have a quasi-random arrangement of their own. Two cells' levels are lined up by the mean electrostatic potential at their N atoms. There is no vibrational, surface or interface energy.", "known_errors": ["The checks against measurements give mean differences, for r²SCAN+rVV10 unless another method is named. Our marks were set beforehand. A value's is in brackets, and changes between compositions or stresses have to be within 50% of their size, with 80% going the right way.", "The lattice constant a, against AlScN and GaScN films: 0.8% off on 13 values (mark 1%); the changes are 31% off; 9 of 9 go the right way. This met our marks.", "The ratio c/a, against AlScN, AlBN, GaScN and ZnMgO films: 0.9% off on 20 values (mark 1.5%); the changes are 33% off; 12 of 12 go the right way. This met our marks.", "The HSE06 gap, against AlScN, AlBN, AlYN and ZnMgO films: 12% off on 13 values (mark 10%); the changes are 39% off; 7 of 8 go the right way. This missed our marks.", "The dopant's share past which rock salt is lower than wurtzite, against where it first appears in films: 33% off on 4 values (mark 25%). This missed our marks. It's 49% against 35 to 40% in AlScN, 37% against 58% in ZnMgO, and 19% against 30% in AlCrN.", "Other dopants weren't checked, nor the effects of vacancies or strain.", "VASP's r²SCAN+rVV10 differs by 1% on 7 energies (of 339 meV per formula unit on average).", "In undoped crystals, on 33 energies (of 350 meV per formula unit on average), the differences from the RPA are 3% for r²SCAN+rVV10, 5% for r²SCAN, 9% for PBEsol, 6% for LDA and 4% for HSE06.", "A doped cell's stress-free phases are searched twice, the second time harder. So a lower form may remain.", "Another quasi-random arrangement of the dopants changed 36 energies between phases by 5% on average, and 27 meV per formula unit at most."], "energy_over_the_wurtzite_phase_meV_per_formula_unit": {"layered hexagonal (held flat)": {"r²SCAN+rVV10": 208.0, "r²SCAN": 215.7, "PBEsol": 164.3, "LDA": 165.0, "HSE06": 201.2, "methods_agree_on_the_sign": "yes"}, "rock salt": {"r²SCAN+rVV10": 369.2, "r²SCAN": 401.8, "PBEsol": 281.6, "LDA": 276.8, "HSE06": 371.5, "methods_agree_on_the_sign": "yes"}, "zinc blende": {"r²SCAN+rVV10": 105.4, "r²SCAN": 105.0, "PBEsol": 99.0, "LDA": 101.0, "HSE06": 111.1, "methods_agree_on_the_sign": "yes"}}, "lowest_of_these": {"r²SCAN+rVV10": "wurtzite", "r²SCAN": "wurtzite", "PBEsol": "wurtzite", "LDA": "wurtzite", "HSE06": "wurtzite"}, "changes": {"from": "AlN with Y on 25% of the cation sites, stress-free", "the wurtzite phase's own energy, in meV per formula unit": {"r²SCAN+rVV10": 9.0, "r²SCAN": 8.7, "PBEsol": 7.7, "LDA": 8.4, "HSE06": 7.7, "methods_agree_on_the_sign": "yes"}, "the layered hexagonal (held flat) phase's energy over the wurtzite phase's, in meV per formula unit": {"r²SCAN+rVV10": -26.2, "r²SCAN": -26.2, "PBEsol": -24.4, "LDA": -25.7, "HSE06": -25.3, "methods_agree_on_the_sign": "yes"}, "the rock salt phase's energy over the wurtzite phase's, in meV per formula unit": {"r²SCAN+rVV10": 24.2, "r²SCAN": 20.3, "PBEsol": 26.1, "LDA": 27.5, "HSE06": 24.6, "methods_agree_on_the_sign": "yes"}, "the zinc blende phase's energy over the wurtzite phase's, in meV per formula unit": {"r²SCAN+rVV10": -12.2, "r²SCAN": -12.0, "PBEsol": -11.2, "LDA": -11.8, "HSE06": -11.3, "methods_agree_on_the_sign": "yes"}, "the wurtzite phase's gap, in eV": {"r²SCAN+rVV10": 0.14, "r²SCAN": 0.13, "PBEsol": 0.03, "LDA": 0.22, "HSE06": 0.1, "methods_agree_on_the_sign": "too close to tell"}, "the wurtzite phase's last filled and first empty levels, in eV": {"HSE06": [-0.07, 0.03]}}, "phases": {"wurtzite": {"search": "PET-MAD relaxed 51 starts, of which 51 kept this phase, and r²SCAN+rVV10 refined 2.", "r²SCAN+rVV10": {"a_A": 3.293, "c_A": 5.101, "c_over_a": 1.549, "mean_u": 0.3912, "least_and_most_buckling_of_a_column_A": [0.23, 0.69], "volume_per_cation_site_A3": 23.95, "by_element": {"Al": {"coordination": 3.9, "bond_A": 1.913, "bader_charge_e": 2.48}, "Y": {"coordination": 4.1, "bond_A": 2.224, "bader_charge_e": 1.98}, "N": {"coordination": 3.5, "bond_A": 1.945, "bader_charge_e": -2.36}}}, "r²SCAN": {"a_A": 3.297, "c_A": 5.113}, "PBEsol": {"a_A": 3.297, "c_A": 5.094}, "LDA": {"a_A": 3.272, "c_A": 5.051}, "gap_eV": {"r²SCAN+rVV10": 3.5, "r²SCAN": 3.53, "PBEsol": 2.92, "LDA": 3.09, "HSE06": 4.24}}, "layered hexagonal (held flat)": {"r²SCAN+rVV10": {"a_A": 3.471, "c_A": 4.429, "c_over_a": 1.276, "mean_u": 0.5, "least_and_most_buckling_of_a_column_A": [0.0, 0.0], "volume_per_cation_site_A3": 23.1, "by_element": {"Al": {"coordination": 4.2, "bond_A": 1.961, "bader_charge_e": 2.5}, "Y": {"coordination": 4.8, "bond_A": 2.241, "bader_charge_e": 1.97}, "N": {"coordination": 4.0, "bond_A": 2.001, "bader_charge_e": -2.37}}}, "r²SCAN": {"a_A": 3.475, "c_A": 4.439}, "PBEsol": {"a_A": 3.48, "c_A": 4.405}, "LDA": {"a_A": 3.455, "c_A": 4.364}, "gap_eV": {"r²SCAN+rVV10": 2.24, "r²SCAN": 2.28, "PBEsol": 1.83, "LDA": 1.76, "HSE06": 2.95}, "last_filled_and_first_empty_levels'_shifts_from_the_wurtzite_phase_eV": {"HSE06": [1.08, -0.21]}}, "rock salt": {"search": "PET-MAD relaxed 59 starts, of which 40 kept this phase, and r²SCAN+rVV10 refined 4.", "r²SCAN+rVV10": {"a_A": 4.362, "volume_per_cation_site_A3": 20.75, "by_element": {"Al": {"coordination": 4.8, "bond_A": 2.016, "bader_charge_e": 2.5}, "Y": {"coordination": 5.6, "bond_A": 2.304, "bader_charge_e": 1.99}, "N": {"coordination": 4.6, "bond_A": 2.058, "bader_charge_e": -2.37}}}, "r²SCAN": {"a_A": 4.38}, "PBEsol": {"a_A": 4.339}, "LDA": {"a_A": 4.305}, "gap_eV": {"r²SCAN+rVV10": 2.27, "r²SCAN": 2.33, "PBEsol": 1.66, "LDA": 1.6, "HSE06": 3.02}, "last_filled_and_first_empty_levels'_shifts_from_the_wurtzite_phase_eV": {"HSE06": [0.84, -0.38]}}, "zinc blende": {"search": "PET-MAD relaxed 51 starts, of which 51 kept this phase, and r²SCAN+rVV10 refined 2.", "r²SCAN+rVV10": {"a_A": 4.581, "volume_per_cation_site_A3": 24.03, "by_element": {"Al": {"coordination": 4.0, "bond_A": 1.918, "bader_charge_e": 2.48}, "Y": {"coordination": 4.0, "bond_A": 2.212, "bader_charge_e": 1.94}, "N": {"coordination": 3.6, "bond_A": 1.948, "bader_charge_e": -2.34}}}, "r²SCAN": {"a_A": 4.588}, "PBEsol": {"a_A": 4.584}, "LDA": {"a_A": 4.547}, "gap_eV": {"r²SCAN+rVV10": 3.0, "r²SCAN": 3.04, "PBEsol": 2.57, "LDA": 2.59, "HSE06": 3.72}, "last_filled_and_first_empty_levels'_shifts_from_the_wurtzite_phase_eV": {"HSE06": [0.07, -0.46]}}}, "r²SCAN+rVV10_structure_of_the_wurtzite_phase": {"cell_A": [[9.878, 0.0, 0.0], [0.0, 11.406, 0.0], [0.0, 0.0, 10.202]], "fractional_positions": {"Al": "0.0000 0.0040 0.9953; 0.1515 0.2509 0.0003; 0.0108 0.1689 0.2494; 0.1594 0.4185 0.2626; 0.9948 0.9985 0.5063; 0.1602 0.2575 0.5020; 0.0098 0.1674 0.7498; 0.1493 0.4123 0.7422; 0.1556 0.7607 0.9979; 0.0055 0.6595 0.2583; 0.1629 0.9161 0.2564; 0.9932 0.5019 0.5003; 0.1539 0.7470 0.5009; 0.0113 0.6763 0.7472; 0.1566 0.9187 0.7508; 0.3311 0.1763 0.2577; 0.4899 0.2629 0.5103; 0.3138 0.1774 0.7530; 0.4924 0.4212 0.7405; 0.3121 0.6669 0.2582; 0.5048 0.9242 0.2663; 0.3155 0.5008 0.5127; 0.3201 0.6712 0.7475; 0.6743 0.9988 0.0085; 0.8373 0.2369 0.0045; 0.6655 0.1661 0.2615; 0.8413 0.4091 0.2571; 0.6822 0.0006 0.5026; 0.8491 0.2489 0.4945; 0.8392 0.4042 0.7455; 0.6762 0.4918 0.9971; 0.8485 0.7488 0.0000; 0.6953 0.6513 0.2586; 0.6785 0.4837 0.5035; 0.8506 0.7526 0.5025; 0.8487 0.9179 0.7531", "Y": "0.9715 0.5038 0.9980; 0.3223 0.0028 0.0058; 0.5093 0.2528 0.9878; 0.4950 0.4256 0.2545; 0.3195 0.0116 0.4885; 0.3082 0.5042 0.9798; 0.5126 0.7375 0.0080; 0.5031 0.7346 0.4769; 0.5014 0.9153 0.7404; 0.6805 0.1756 0.7318; 0.8455 0.9165 0.2379; 0.6899 0.6499 0.7359", "N": "0.0309 0.0156 0.1793; 0.1678 0.2578 0.1930; 0.0076 0.1613 0.4376; 0.1567 0.4180 0.4530; 0.0025 0.0059 0.6941; 0.1608 0.2532 0.6861; 0.9984 0.1632 0.9403; 0.1352 0.3973 0.9235; 0.0003 0.4955 0.2163; 0.1611 0.7556 0.1909; 0.0002 0.6632 0.4441; 0.1366 0.9032 0.4382; 0.9901 0.5082 0.6946; 0.1680 0.7568 0.6856; 0.0064 0.6851 0.9310; 0.1413 0.9129 0.9336; 0.3319 0.0012 0.2361; 0.5010 0.2372 0.2063; 0.3289 0.2011 0.4399; 0.4942 0.4288 0.4709; 0.3091 0.0145 0.7125; 0.4724 0.2584 0.6990; 0.3096 0.1841 0.9373; 0.5113 0.4424 0.9311; 0.3037 0.5118 0.1993; 0.5044 0.7426 0.2355; 0.3003 0.6550 0.4420; 0.5200 0.9286 0.4540; 0.3160 0.5021 0.7041; 0.4901 0.7260 0.7000; 0.3106 0.6910 0.9314; 0.5196 0.9217 0.9568; 0.6530 0.0087 0.1981; 0.8380 0.2448 0.1982; 0.6708 0.1730 0.4582; 0.8379 0.4083 0.4415; 0.6961 0.9906 0.6847; 0.8720 0.2569 0.6763; 0.6919 0.1486 0.9483; 0.8068 0.3865 0.9301; 0.6933 0.4970 0.1862; 0.8467 0.7274 0.1880; 0.7044 0.6455 0.4501; 0.8376 0.9160 0.4526; 0.6717 0.4611 0.6837; 0.8647 0.7644 0.6861; 0.7091 0.6480 0.9512; 0.8367 0.9138 0.9577"}}, "run_times": ["one phase's search with PET-MAD, and its r²SCAN+rVV10 relaxations in our DFT code, 6 runs (96 atoms): 129 to 331 s each on 8 vCPUs (AMD EPYC, AMD EPYC 9755, Intel Xeon).", "one route's r²SCAN+rVV10 relaxations and elastic bands in our DFT code, with starts and steps from PET-MAD (96 atoms): 1,013 s on 8 vCPUs (AMD EPYC 9755).", "r²SCAN+rVV10 single points in our DFT code, with a search for lower electronic states and Bader charges (96 atoms): 896 s on 8 vCPUs (AMD EPYC 9755).", "the phases, bands and saddle relaxed again in r²SCAN, in our DFT code, with steps from PET-MAD (96 atoms): 506 s on 8 vCPUs (AMD EPYC 9755).", "r²SCAN single points in our DFT code, with a search for lower electronic states (96 atoms): 303 s on 8 vCPUs (AMD EPYC 9755).", "the phases, bands and saddle relaxed again in PBEsol, in our DFT code, with steps from PET-MAD (96 atoms): 651 s on 8 vCPUs (AMD EPYC 9755).", "PBEsol single points in our DFT code, with a search for lower electronic states (96 atoms): 77 s on 8 vCPUs (AMD EPYC 9755).", "the phases, bands and saddle relaxed again in LDA, in our DFT code, with steps from PET-MAD (96 atoms): 346 s on 8 vCPUs (AMD EPYC 9755).", "LDA single points in our DFT code, with a search for lower electronic states (96 atoms): 82 s on 8 vCPUs (AMD EPYC 9755).", "HSE06 single points in our DFT code, with a search for lower electronic states (96 atoms): 33 s on one H100."]}